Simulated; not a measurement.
{"formula": "PdAuF4", "space_group": "C2/c", "property": "surface energy and work function", "of": {"face": "(1 1 -1)", "terminations": ["F, with F at 0.50 Å and PdF at 0.97 Å beneath it as cut", "F, with Au at 0.51 Å beneath it as cut"]}, "method": {"name": "r²SCAN on a slab", "program": "dft", "known_error": "In our r²SCAN tests on four faces of Fe and Ni, work functions were 0.25 to 1.0 eV too low, and Fe's mean surface energy matched measurement; other magnets' are untested."}, "notes": ["The slab was started in the crystal's magnetic order, and no other was tried at the face.", "The surface stress is rough: in our test on one face of a metal, it went from 0.8 to 1.9 N/m with the mesh and the thickness.", "The moments are sizes, for each element's outermost atoms, however deep those lie. Each is within a sphere whose radius is about 0.4 of its atom's shortest bond, so a change in that bond at the face changes the value by that alone.", "The cut breaks 2.6 Pd–F (2.03 Å) bonds per nm², for the two new faces together.", "The slab's two sides differ, so its energy and stress are their means, and any pair of numbers is in the order of the terminations.", "The slab is bare and stoichiometric. A learned potential (PET-OMat) chose its cut and starting positions, from which r²SCAN relaxed it, with its middle held. A reconstruction may have been missed, and no other thickness was tried.", "The values leave out spin–orbit coupling.", "The remaining notes are on the crystal's structure and ground state.", "Without a U, r²SCAN can turn an insulating oxide or halide with moments into a metal.", "r²SCAN can give a metal moments that are too large, or that the real one lacks, and can choose the wrong order."], "caution": "Some of these results are doubtful; see the notes after them.", "values": {"mean_surface_energy_J_per_m2": 0.22, "work_function_eV": [6.7, 7.26], "mean_tensile_surface_stress_averaged_over_directions_N_per_m": 0.2, "outer_atoms_move_out_from_slab_middle_A": [{"F": -0.24}, {"F": -0.06}], "moment_within_spheres_of_topmost_atoms_μB": [{"Pd": 0.01}, {"Pd": 0.62}], "their_moment_within_spheres_in_the_crystal_μB": [{"Pd": 0.83}, {"Pd": 0.83}]}, "structure": {"cell": {"a": 7.008, "b": 12.857, "c": 5.419, "beta": 128.07}, "sites": [["Pd", "4e", 0, 0.3109, 0.25], ["Au", "4a", 0, 0, 0], ["F", "8f", 0.1842, 0.4237, 0.2124], ["F", "8f", 0.1992, 0.1993, 0.249]], "relaxed_in": "r²SCAN", "starting_structure": "a calculated one from the Alexandria database", "slab": {"atoms": 72, "thickness_A": 14.7, "surface_cell": {"a": 5.63, "b": 13.95, "gamma": 85.7}}}, "ground_state": {"method": "r²SCAN", "program": "dft", "energy_above_hull_meV_per_atom": 95, "magnetic_order": "antiferromagnetic"}, "notes_on_the_results": {"notes": ["The atoms of so soft a crystal can stay where the learned potential left them, with forces under the limit, so the outer atoms' moves are unsure.", "Another cut of this face gives 0.24 J/m², as the mean of its two sides."]}, "run_times": {"this_property": ["The learned potential PET-OMat, first guess at the structure, which DFT may not use (24 atoms): 14 s on 4 vCPUs (AMD EPYC).", "The learned potential PET-OMat, screening and relaxations of candidate slabs, 5 runs: from 2.2 min (at most 96 atoms, 1 face) to 11 min (at most 96 atoms, 12 faces) on 16 vCPUs, summing to 22 min.", "r²SCAN relaxation in a fixed cell, 6 runs (spin-polarised, cell with vacuum): from 5.2 min (48 atoms, 28 k-points, 9 steps) to 39 min (72 atoms, 21 k-points, 14 steps) on 16 vCPUs (Intel Xeon), summing to 87 min.", "r²SCAN single point, 9 runs (spin-polarised): from 2.9 min (24 atoms, 640 k-points) to 18 min (72 atoms, 40 k-points, cell with vacuum) on 16 vCPUs (Intel Xeon), summing to 73 min.", "Together these used 49 vCPU-hours.", "These runs were for 6 cuts of its faces together."]}}